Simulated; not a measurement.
{"material": "amorphous Zn₆₆Al₃₄ oxide", "nominal_atomic_percent": {"Al": 15.67, "O": 53.92, "Zn": 30.41}, "how_its_cells_were_made": "The learned potential PET-MAD-S 1.6 cooled 6 melts of about 102 atoms (starting temperature 3100 to 3600 K) at 68 to 78 K/ps, with its pressure corrected to DFT's, to 45% of their starting temperature, and then to 300 K in a few ps. VASP, in r²SCAN+rVV10 without spin, then relaxed each glass's atoms and volume at 0 K. Springs kept the hot anions from pairing. So fast a quench leaves more disorder than a real glass has, and the composition may really crystallise or unmix.", "cell": "Number 3 of 6. One cell's values scatter about the glass's.", "atoms_in_the_cell": {"Al": 16, "O": 55, "Zn": 31}, "structure": {"method": "A learned potential's quench, last relaxed in r²SCAN+rVV10 by our DFT code.", "cubic_cell_side_angstrom": 10.587, "positions_angstrom": {"Al": [[5.4, 0.27, 1.93], [9.45, 8.09, 9.14], [7.98, 2.39, 8.31], [5.7, 6.85, 5.71], [4.17, 9.55, 6.96], [5.47, 3.4, 1.52], [2.94, 1.73, 7.5], [10.02, 8.41, 1.68], [7.07, 7.86, 2.78], [1.42, 9.89, 8.47], [7.61, 5.25, 0.4], [7.83, 0.66, 5.6], [2.48, 4.89, 7.39], [0.31, 6.11, 0.62], [10.36, 2.08, 3.73], [1.15, 9.83, 3.99]], "O": [[2.41, 8.58, 4.17], [5.46, 9.71, 8.13], [7.42, 1.14, 9.63], [3.89, 6.43, 3.03], [5.81, 9.0, 2.42], [1.15, 4.54, 0.25], [7.81, 8.75, 9.33], [6.76, 7.04, 4.31], [2.15, 5.92, 6.0], [3.47, 2.95, 4.14], [2.12, 6.88, 0.61], [1.24, 0.98, 3.76], [0.83, 9.26, 2.34], [9.75, 6.48, 5.12], [3.84, 1.96, 9.0], [7.0, 6.41, 1.69], [2.08, 9.97, 10.1], [0.87, 5.01, 8.08], [8.11, 3.99, 7.2], [6.73, 5.44, 9.48], [2.76, 3.29, 6.78], [4.57, 4.56, 0.54], [10.29, 9.54, 8.57], [4.59, 8.28, 5.73], [0.69, 3.73, 3.38], [6.49, 1.86, 5.28], [7.09, 3.63, 0.86], [4.59, 1.92, 1.48], [1.87, 1.65, 1.08], [9.34, 2.64, 9.44], [6.98, 1.05, 2.2], [5.82, 3.93, 3.15], [4.76, 7.54, 10.36], [0.13, 6.67, 2.33], [3.85, 0.61, 6.43], [3.74, 5.25, 8.6], [0.05, 2.52, 5.54], [0.11, 9.62, 5.4], [7.68, 9.5, 5.72], [6.17, 2.73, 8.11], [8.67, 8.57, 2.87], [9.36, 6.94, 7.88], [9.76, 2.04, 1.98], [8.53, 4.04, 3.98], [9.33, 5.27, 0.19], [6.42, 7.03, 7.29], [9.5, 10.06, 0.83], [5.27, 5.14, 5.66], [8.6, 1.21, 7.07], [4.26, 0.22, 3.37], [2.61, 8.88, 7.56], [1.42, 0.89, 7.74], [4.95, 10.36, 0.26], [10.2, 7.67, 0.06], [8.89, 1.04, 4.21]], "Zn": [[10.4, 4.13, 9.34], [2.43, 7.75, 5.9], [0.11, 6.13, 6.71], [5.58, 0.92, 9.01], [8.37, 2.21, 0.59], [10.49, 0.74, 6.48], [9.24, 3.74, 5.78], [4.92, 6.42, 1.39], [5.06, 3.8, 9.25], [2.09, 7.2, 2.66], [7.32, 2.49, 3.49], [2.9, 1.66, 2.76], [0.74, 0.15, 0.98], [9.19, 8.35, 5.08], [4.18, 4.75, 4.02], [10.18, 5.33, 3.64], [7.11, 5.27, 3.64], [7.16, 8.89, 7.44], [1.81, 3.28, 5.03], [3.35, 1.04, 0.02], [3.05, 8.41, 10.48], [5.25, 6.53, 8.78], [8.6, 0.08, 2.48], [8.89, 10.56, 9.6], [7.87, 5.76, 7.95], [0.7, 3.16, 1.45], [4.34, 8.86, 3.76], [4.61, 1.48, 4.85], [6.19, 3.59, 6.36], [2.89, 5.22, 10.43], [6.04, 9.0, 10.08]]}}, "density": {"method": "The volume that VASP's r²SCAN+rVV10 gave after the learned potential's quench.", "known_error": "It was 4% from the measured density (root mean square) in 45 oxide glasses and dense films.", "g_per_cm3": 4.67}, "thermal_conductivity": {"method": "Calculated by the harmonic theory of Allen and Feldman, in r²SCAN+rVV10 without spin, by our plane-wave PAW DFT code. That relaxed the cell's atoms again at its volume, to 0.003 eV/Å, and found its force constants by perturbation theory, at 500 eV and Γ. They were interpolated to 4×4×4 wavevectors, with the long-ranged forces of the Born charges. A mode's diffusivity sums its couplings to the others by the heat flux, and we gave that sum's delta function a Gaussian's standard deviation of 1.1 meV, which is four spacings of the lower half of the modes. The modes have Bose–Einstein statistics, and the structure is frozen at every temperature. Anharmonicity, the long free paths of sound waves, any electrons' heat and a film's interfaces are left out.", "known_error": "It usually reads low, and it failed its check on films. For about 55 bulk oxide glasses at room temperature, it gave a median 0.8 of the measured value, and 0.65 to 1.1 for eight in ten. About a quarter of those were measured as diffusivities, which we multiplied by our own heat capacities. For 19 oxide and nitride films the median was 0.8 too, but that range was 0.5 to 1.6, and it predicted the changes between one laboratory's films no better than assuming none. In–Zn and In–Ga–Zn oxides read 0.45 to 0.75, and no oxide of Hf or Zr could be checked. Other temperatures are nearly unchecked, and the cold values can be much lower still, as Si₃N₄'s was at 100 K.", "cautions": ["Some of these results are doubtful; see the notes after them."], "at_300_k_w_per_m_k": 0.826, "along_x_y_and_z_at_300_k_w_per_m_k": [0.886, 0.865, 0.727], "by_temperature_w_per_m_k": {"100 K": 0.436, "150 K": 0.589, "200 K": 0.696, "250 K": 0.772, "300 K": 0.826, "400 K": 0.894, "500 K": 0.931, "600 K": 0.954}, "notes_on_the_results": {"cautions": ["In this cell, the Bragg reflections are near or over our limit for a glass, so there may be some crystalline order."]}}, "dielectric_response": {"method": "Perturbation theory in r²SCAN+rVV10 by our DFT code, on a shifted 2×2×2 mesh, with the ions' part from the harmonic modes at Γ. One soft mode can dominate that part in a cell.", "known_error": "These weren't themselves checked against measurements. In 356 oxide cells both constants were a median 2% above those of a method in VASP, whose static constant erred by about 25% against measured oxides. That one was 1.6 to 1.8 times too high for five of nine films with much La or Zr, and only 0.4 to 0.6 of the four highest measured constants, those of Nb₂O₅, SrTa₂O₆, LaLuO₃ and a bismuth borate.", "electronic_dielectric_constant": 3.52, "static_dielectric_constant": 12.1, "mean_born_charges_e": {"Al": 2.69, "O": -1.95, "Zn": 2.07}}, "run_times": ["r²SCAN+rVV10 relaxation, perturbation theory with a field and Allen–Feldman sums in our DFT code (102 atoms): 543 s on 16 vCPUs (AMD EPYC)."]}